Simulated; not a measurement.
{"formula": "Cs2CuCl4", "space_group": "Pnma", "property": "sound speeds, the Debye temperature, and rough estimates of the thermal conductivity", "method": {"name": "Christoffel's equation for sound, starting from the crystal as relaxed in rev-vdW-DF2", "program": "VASP 6.6.1", "run_in": "rev-vdW-DF2", "by_quantity": ["Debye temperature, longitudinal speed of sound, transverse speed of sound: rev-vdW-DF2, from the elastic constants"], "in_general": "The elastic constants, from strained cells in the ground state's own method, give the speeds and the Debye temperature. Cahill's model gives the conductivity of a glass, and Slack's formula a rough one for the crystal, with no scattering calculated and the anharmonicity guessed from Poisson's ratio. In our test on 51 measured crystals, with r²SCAN's elastic constants, Slack's was typically off by a factor of 2.6, either way. The ground state's own program gives the stresses. Our own scripts fit the elastic constants to them, and apply the published formulas."}, "caution": "Some of these results are doubtful; see the notes after them.", "values": {"longitudinal_sound_speed_of_a_polycrystal_in_km/s": 2.48, "shear_sound_speed_of_a_polycrystal_in_km/s": 1.19, "Debye_mean_of_the_sound_speeds_in_km/s": 1.31, "highest_sound_speed_in_any_direction_in_km/s": 2.76, "lowest_sound_speed_in_any_direction_in_km/s": 0.7, "acoustic_impedance_of_a_polycrystal_in_MRayl": 8.7, "Debye_temperature_from_the_elastic_constants_in_K": 123, "least_lattice_thermal_conductivity_at_300_K_by_Cahill's_model_in_W/(m_K)": 0.26, "lattice_thermal_conductivity_at_300_K_by_Slack's_formula_in_W/(m_K)": 0.1}, "structure": {"cell": {"a": 9.727, "b": 7.529, "c": 12.236}, "sites": [["Cs", "4c", 0.0107, 0.25, 0.1698], ["Cs", "4c", 0.1322, 0.25, 0.6054], ["Cu", "4c", 0.2299, 0.25, 0.9185], ["Cl", "4c", 0.002, 0.25, 0.8774], ["Cl", "4c", 0.3499, 0.25, 0.0769], ["Cl", "8d", 0.2088, 0.0188, 0.3582]], "relaxed_in": "rev-vdW-DF2", "starting_structure": "a measured one from the Crystallography Open Database"}, "notes_on_the_results": {"notes": ["Sound, from the elastic constants by VASP's rev-vdW-DF2: in a polycrystal 2.48 km/s lengthwise and 1.19 in shear, from a bulk modulus of 15.0 GPa, a shear modulus of 5.0 GPa and a density of 3.49 g/cm³. Its acoustic impedance is 8.7 MRayl.", "The three waves' speeds in km/s are 2.75, 1.35 and 1.06 along a; 2.75, 1.06 and 0.70 along b; 2.76, 1.35 and 0.70 along c. Over all directions they range from 0.70 to 2.76.", "Debye temperature: 123 K, from a mean speed of 1.31 km/s, which is over the single crystal's directions and weights the slowest waves most.", "Cahill's model gives 0.26 W/(m K) at 300 K for the conductivity that its lattice would have as a glass, which is roughly the least that it could have.", "Slack's formula gives 0.094 W/(m K) at 300 K, for 28 atoms in the primitive cell and a Grüneisen parameter of 2.14, which is only guessed from Poisson's ratio, 0.35. No scattering of phonons was calculated. That is under the value for a glass, so one of the two estimates has failed here."]}, "run_times": {"this_calculation": ["The learned potential PET-OMat, finite-difference Hessian to precondition DFT's relaxation, 7 runs (28 atoms): 18 to 20 s each on 4 vCPUs (AMD EPYC), summing to 2.2 min.", "VASP, rev-vdW-DF2 relaxation in a fixed cell for the elastic constants, 7 runs (28 atoms, 240 k-points, spin-polarised): from 64 min (2 steps) to 4.5 h (4 steps) on 32 vCPUs, summing to 15 h.", "VASP, rev-vdW-DF2 single point for the elastic constants (28 atoms, 240 k-points, spin-polarised): 30 min on 32 vCPUs (AMD EPYC).", "Together these used 496 vCPU-hours."]}}